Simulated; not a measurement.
{"material": "BiTeCl (Cl–Bi–Te from the bottom) on BiTeCl (Te–Bi–Cl from the bottom), antiparallel", "series": ["One layer on BiTeCl (Te–Bi–Cl from the bottom), antiparallel, on a common lattice: the upper layer changes", "BiTeCl (Cl–Bi–Te from the bottom) on one layer, antiparallel, on a common lattice: the lower layer changes", "Bilayers of one compound, octahedral (T), in which one layer is the mirror image of the other: the compound changes"], "method": "Plane-wave PAW DFT in VASP, with static nuclei and a dipole correction, for a free-standing stack. It's relaxed in r²SCAN+rVV10 at 380 eV and 9×9 k-points, and again in each of rev-vdW-DF2, optB86b-vdW and LDA, on that method's own lattice. The lattice is the lone layer's. HSE06-D3(BJ) gives single points on the r²SCAN+rVV10 structures, at 350 eV and 6×6 k-points. Levels are generalised Kohn–Sham ones, on the mesh and the lines of symmetry, or for HSE06 on its mesh and at the main method's edges and valleys. Spin–orbit coupling is left out unless it's named, and starts with spin were tried in r²SCAN+rVV10. Each layer's type of structure is assumed, and it may never have been made in that form. The whole upper layer is shifted along the cell's long diagonal, and at each shift only its mean place in the plane is held. Each stacking keeps its symmetry, which in the hollows is threefold. Barriers and stresses are read from a Fourier series through those energies and slopes. Real bilayers switch by moving their walls, so the barrier gives no coercive field. The FFT grids are set by hand, so that compared runs share them, and VASP warns wherever one is under its accurate size.", "definitions": "In the eclipsed stacking the facing anions lie over each other, and the hollow ones are a third and two thirds of the cell's long diagonal from it. A stacking's letters are its planes' sites from the bottom, with capitals for the anions and a space between layers. Two layers are parallel if the sites run the same way from the first plane of each to its second. The binding energy is against the layers alone on the same lattice, per area of one interface, and a spacing is between the facing planes of atoms. The potential's step is the electrostatic potential in the vacuum above less that below, and so is positive where the dipole points up. An electron's vacuum level is that much higher below than above. The polarisation is the dipole per area, which is ε₀ times the step. The moved electrons are those that cross the middle of a gap as the layers are put together.", "known_errors": ["Against measurements, r²SCAN+rVV10's mean absolute error, as a share of their mean, is 16% for the steps of BN's and four dichalcogenides' parallel stacks of 2 to 6 layers (chiefly Wang et al., arXiv:2108.07659, and Cao et al., arXiv:2407.20303; 14 values, mostly too low; 18% in changes between like cases, with 13 of 16 the right way; mark met); 2.8% for a BN bilayer's steps up to 1.7 GPa (arXiv:2609.30491; 5 values, mostly too high; 13% in changes between like cases, with 10 of 10 the right way; mark met); 6% for the splittings at K between the layers of WSe₂ (2 values; 36% in changes between like cases, with 1 of 1 the right way; mark met); 7% for bilayers' shear modes (10 values, mostly too low; 29% in changes between like cases, with 4 of 4 the right way; mark met); 6% for their breathing modes (7 values, mostly too low; 48% in changes between like cases, with 5 of 5 the right way; mark met); 51% for a shear wall's width in WS₂ (Weston et al., arXiv:1911.12664, who don't define it; 1 value, too high; mark missed); 0.3% for hexagonal layers' lattice constants, against their bulk crystals' (11 values, mostly too high; 2.2% in changes between like cases, with 53 of 53 the right way; mark met); 1.6% for the distances between layers' middles, against their bulk crystals' (13 values, mostly too high; 3.4% in changes between like cases, with 67 of 67 the right way; mark met). The marks are our own, and were set beforehand.", "Barriers and binding energies weren't checked against measurements. In an early sample of these bilayers, the bridge's energy differs from the RPA's by 6% (40 cases, and 30% at worst) in r²SCAN+rVV10, and by 77% (40 cases, mostly above, and 124% at worst) in HSE06-D3(BJ). Neither the RPA nor HSE06-D3(BJ) has its own spacings, on which that energy depends steeply.", "The LDA has no long-range dispersion. Its binding energies in an early sample of bilayers differ from r²SCAN+rVV10's by 34% (144 cases, mostly below, and 50% at worst).", "In an early sample, Quantum ESPRESSO differs from VASP by 7% (47 cases, mostly below, and at worst −9.9 against +1.9 mV) in the step, and 11% (56 cases, mostly below, and 18% at worst) in the bridge's energy. Each such percentage is the sum of the differences' sizes over the sum of the values'. A later case can differ by more than the sample's worst.", "A Janus layer's own step differs between the codes through Quantum ESPRESSO's potentials, which were made for PBE. In one MoSSe layer its step is 11% under VASP's with PseudoDojo's and 5% over with SG15's, while harder potentials move VASP's by under 2%.", "Band edges and gaps weren't checked against measurements. These methods' gaps, HSE06's included, are usually under a free layer's quasiparticle gap.", "That coupling would move an edge on those atoms by tenths of an eV, and usually narrow the gap."], "layers_from_the_bottom": [{"layer": "BiTeCl (Te–Bi–Cl from the bottom)", "structure": "octahedral (T)", "r²SCAN+rVV10": {"own_lattice_constant_A": 4.247, "strain_percent": 0.0, "size_of_its_own_step_V": 0.98}}, {"layer": "BiTeCl (Cl–Bi–Te from the bottom)", "structure": "octahedral (T)", "r²SCAN+rVV10": {"own_lattice_constant_A": 4.247, "strain_percent": 0.0, "size_of_its_own_step_V": 0.98}}], "symmetry": "The two hollow stackings are each other's mirror images, with the same energy and opposite dipoles. So only the first is listed, and the bridge and the eclipsed stacking have no vertical dipole.", "lattice_constant_A": {"r²SCAN+rVV10": 4.247, "rev-vdW-DF2": 4.25, "optB86b-vdW": 4.236, "LDA": 4.183}, "binding_energy_in_the_lower_hollow_meV_per_A2": {"r²SCAN+rVV10": 12.16, "LDA": 8.01}, "stackings": {"first hollow": {"sites": "AbC AcB", "spacing_A": {"r²SCAN+rVV10": 2.679, "rev-vdW-DF2": 2.672, "optB86b-vdW": 2.677, "LDA": 2.522}, "potential's_step_mV": {"r²SCAN+rVV10": -59.7, "rev-vdW-DF2": -46.0, "optB86b-vdW": -44.2, "LDA": -67.8, "HSE06-D3(BJ)": -61.6}, "upward_force_left_on_the_upper_layer_eV_per_A_per_cell": {"HSE06-D3(BJ)": -0.046}, "electrons_moved_up_1e12_per_cm2": {"r²SCAN+rVV10": [1.1]}, "rise_of_the_mean_potential_at_the_atoms_between_the_layers_mV": {"r²SCAN+rVV10": -59.4, "rev-vdW-DF2": -47.1, "optB86b-vdW": -45.4, "LDA": -68.0, "HSE06": -60.5}, "shear_mode_of_rigid_layers_per_cm": {"r²SCAN+rVV10": 15.5, "rev-vdW-DF2": 14.9, "optB86b-vdW": 15.0, "LDA": 16.0}, "breathing_mode_of_rigid_layers_per_cm": {"r²SCAN+rVV10": 23.4, "rev-vdW-DF2": 23.0, "optB86b-vdW": 23.3, "LDA": 24.3}, "gap_eV": {"r²SCAN+rVV10": 2.034, "rev-vdW-DF2": 1.699, "optB86b-vdW": 1.738, "LDA": 1.678, "HSE06": 2.351}, "valence_and_conduction_edges_against_the_vacuum_above_eV": {"r²SCAN+rVV10": [-6.132, -4.098], "rev-vdW-DF2": [-6.009, -4.31], "optB86b-vdW": [-5.952, -4.214], "LDA": [-6.027, -4.349], "HSE06": [-6.324, -3.973]}, "their_places": {"r²SCAN+rVV10": ["0.24 of the way from Γ to K, with 19% and 81% on the layers from the bottom", "Γ, with 71% and 29% on the layers from the bottom"], "HSE06": ["0.24 of the way from Γ to K, with 19% and 81% on the layers from the bottom", "Γ, with 71% and 29% on the layers from the bottom"]}}, "bridge": {"sites": "midway between the hollows", "energy_over_the_first_hollow_meV_per_cell": {"r²SCAN+rVV10": 25.73, "LDA": 24.08, "HSE06-D3(BJ)": 33.93}, "spacing_A": {"r²SCAN+rVV10": 2.885, "LDA": 2.743}, "upward_force_left_on_the_upper_layer_eV_per_A_per_cell": {"HSE06-D3(BJ)": -0.046}}, "eclipsed": {"sites": "AbC CbA", "energy_over_the_first_hollow_meV_per_cell": {"r²SCAN+rVV10": 91.65, "rev-vdW-DF2": 90.55, "optB86b-vdW": 98.16, "LDA": 73.57, "HSE06-D3(BJ)": 127.57}, "spacing_A": {"r²SCAN+rVV10": 3.617, "rev-vdW-DF2": 3.575, "optB86b-vdW": 3.556, "LDA": 3.462}, "upward_force_left_on_the_upper_layer_eV_per_A_per_cell": {"HSE06-D3(BJ)": -0.038}}}, "sliding_between_the_hollows": {"change_in_the_step_from_the_first_to_the_second_mV": {"r²SCAN+rVV10": 119.4, "rev-vdW-DF2": 91.9, "optB86b-vdW": 88.3, "LDA": 135.6, "HSE06-D3(BJ)": 123.3}, "half_the_change_in_polarisation_pC_per_m": {"r²SCAN+rVV10": 0.529, "rev-vdW-DF2": 0.407, "optB86b-vdW": 0.391, "LDA": 0.6, "HSE06-D3(BJ)": 0.546}, "methods_agree_on_that_change's_sign": "yes", "barrier_from_the_lower_hollow_meV_per_cell": {"r²SCAN+rVV10": 25.73, "LDA": 24.08}, "barrier_from_the_lower_hollow_meV_per_A2": {"r²SCAN+rVV10": 1.648, "LDA": 1.589}, "largest_shear_stress_out_of_the_lower_hollow_MPa": {"r²SCAN+rVV10": 349.0, "rev-vdW-DF2": 326.0, "optB86b-vdW": 338.0, "LDA": 349.0}}, "lone_wall_between_opposite_domains": {"model": "These are worked out from each method's sliding curve and the layer's stiffness, by the continuum Frenkel–Kontorova model of two flat sheets that share the strain, and not from a cell with a wall in it. A shear wall runs along the slip, and a tensile one across it. The width is the slip over its steepest gradient.", "layer's_C11_and_C12_N_per_m": {"r²SCAN+rVV10": [33.0, 8.3], "rev-vdW-DF2": [30.3, 7.5], "optB86b-vdW": [30.7, 7.8], "LDA": [32.0, 8.3]}, "shear_wall's_energy_eV_per_nm": {"r²SCAN+rVV10": 0.596, "rev-vdW-DF2": 0.555, "optB86b-vdW": 0.562, "LDA": 0.574}, "shear_wall's_width_nm": {"r²SCAN+rVV10": 2.65, "rev-vdW-DF2": 2.63, "optB86b-vdW": 2.57, "LDA": 2.6}, "tensile_wall's_energy_eV_per_nm": {"r²SCAN+rVV10": 0.974, "rev-vdW-DF2": 0.905, "optB86b-vdW": 0.92, "LDA": 0.943}, "tensile_wall's_width_nm": {"r²SCAN+rVV10": 4.33, "rev-vdW-DF2": 4.28, "optB86b-vdW": 4.22, "LDA": 4.28}}, "r²SCAN+rVV10_along_the_long_diagonal": {"shift_from_the_eclipsed_stacking_A": [0.0, 1.226, 2.452, 3.065, 3.678], "energy_meV_per_cell": [91.65, 66.27, 0.0, 15.49, 25.73], "spacing_A": [3.617, 3.284, 2.679, 2.796, 2.885], "potential's_step_mV": [0.0, -7.4, -59.7, -36.2, 0.0]}, "r²SCAN+rVV10_structure_in_the_first_hollow": {"cell_A": [[3.6778, -2.1234, 0.0], [3.6778, 2.1234, 0.0], [0.0, 0.0, 24.0]], "fractional_positions": {"Te": "0.0000 0.0000 0.3035; 0.3333 0.3333 0.6965", "Bi": "0.3333 0.3333 0.3772; 0.6667 0.6667 0.6228", "Cl": "0.6667 0.6667 0.4442; 0.0000 0.0000 0.5559"}}, "run_times": ["r²SCAN+rVV10 relaxation in VASP, 7 runs (3 to 6 atoms): 80 to 369 s each on 8 vCPUs (AMD EPYC, Intel Xeon).", "r²SCAN+rVV10 relaxation in VASP, 4 runs (6 atoms): 319 to 396 s each on 16 vCPUs (AMD EPYC, Intel Xeon).", "r²SCAN+rVV10 single point and bands in VASP (6 atoms): 132 s on 16 vCPUs (AMD EPYC).", "r²SCAN+rVV10 single points in VASP (6 atoms): 778 s on 8 vCPUs (AMD EPYC).", "rev-vdW-DF2 relaxation in VASP, 9 runs (3 to 6 atoms): 65 to 327 s each on 8 vCPUs (AMD EPYC).", "rev-vdW-DF2 single point and bands in VASP (6 atoms): 96 s on 8 vCPUs (AMD EPYC).", "rev-vdW-DF2 single point and bands with spin–orbit coupling in VASP (6 atoms): 449 s on 16 vCPUs (AMD EPYC).", "rev-vdW-DF2 single points in VASP (6 atoms): 226 s on 8 vCPUs (Intel Xeon).", "optB86b-vdW relaxation in VASP, 9 runs (3 to 6 atoms): 35 to 323 s each on 8 vCPUs (AMD EPYC, Intel Xeon).", "optB86b-vdW single point and bands in VASP (6 atoms): 189 s on 8 vCPUs (AMD EPYC).", "optB86b-vdW single points in VASP (6 atoms): 199 s on 8 vCPUs (AMD EPYC).", "LDA relaxation in VASP, 9 runs (3 to 6 atoms): 18 to 310 s each on 8 vCPUs (AMD EPYC, Intel Xeon).", "LDA single point and bands in VASP (6 atoms): 104 s on 8 vCPUs (AMD EPYC).", "LDA single points in VASP (6 atoms): 146 s on 8 vCPUs (AMD EPYC).", "HSE06-D3(BJ) single point in VASP, 3 runs (6 atoms): 355 to 562 s each on 32 vCPUs (AMD EPYC).", "r²SCAN+rVV10 single points with spin in VASP (6 atoms): 924 s on 8 vCPUs (AMD EPYC).", "r²SCAN+rVV10 single points of the layers, together and alone, in VASP (6 atoms): 214 s on 8 vCPUs (AMD EPYC)."]}